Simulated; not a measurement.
{"formula": "Ca2MgSi2O7", "space_group": "P-42_1m", "property": "relaxed structure and ground state", "method": {"name": "SCAN", "program": "VASP 6.6.1", "in_general": "The crystal is relaxed with density functional theory in VASP, a plane-wave PAW code, using SCAN, a meta-GGA functional, with spin. DFT starts from a learned potential's guess (PET-MAD or PET-OMat) where that lies near the starting structure, and from the starting structure too where the guess goes far. A few collinear magnetic orders are tried wherever a moment survives, and the relaxation keeps the starting symmetry unless such an order lowers it. All this is at 0 K, for perfectly ordered crystals, without zero-point energy, spin–orbit coupling, a Hubbard U or long-range dispersion forces. VASP gives the energies, forces and stresses, and our own optimiser moves the atoms and the cell, with the stress corrected for the finite cutoff."}, "structure": {"cell": {"a": 7.799, "c": 4.971}, "sites": [["Ca", "4e", 0.1683, 0.6683, 0.4966], ["Mg", "2a", 0, 0, 0], ["Si", "4e", 0.3589, 0.8589, 0.0688], ["O", "2c", 0, 0.5, 0.8151], ["O", "4e", 0.3573, 0.8573, 0.7474], ["O", "8f", 0.0813, 0.1848, 0.7805]], "relaxed_in": "SCAN", "starting_structure": "a calculated one from the Materials Project", "before_relaxation": {"space_group": "P-42_1m", "cell": {"a": 7.908, "c": 5.053}, "sites": [["Ca", "4e", 0.1699, 0.6699, 0.4973], ["Mg", "2a", 0, 0, 0], ["Si", "4e", 0.3591, 0.8591, 0.0693], ["O", "2c", 0, 0.5, 0.8135], ["O", "4e", 0.3573, 0.8573, 0.7495], ["O", "8f", 0.082, 0.1848, 0.7809]]}}, "values": {"volume_Å3_per_atom": 12.6, "density_g_per_cm3": 2.99, "formation_energy_eV_per_atom": -3.248, "band_gap_eV": 5.19, "least_direct_gap_eV": 5.67, "magnetic_order": "none"}, "notes_on_the_results": {"notes": ["Relaxed Ca₂MgSi₂O₇: space group P-42_1m, 24 atoms in the primitive cell, 12.60 Å³ per atom, 2.99 g/cm³", "Neighbours: Ca has 8 O at 2.39 to 2.72 Å. Mg has 4 O at 1.92 Å [MgO₄ tetrahedron]. Si has 4 O (1 at 1.60, 2 at 1.62 and 1 at 1.66 Å) [SiO₄ tetrahedron, angles 102 to 117°]. O1 has 2 Si at 1.66 Å (139° apart) and 2 Ca at 2.44 Å. O2 has 1 Si at 1.60 Å and 3 Ca (1 at 2.43 and 2 at 2.72 Å). O3 has 1 Si at 1.62 Å, 1 Mg at 1.92 Å and 2 Ca at 2.39 and 2.66 Å. The shortest Ca–Si distance is 2.99 Å, Mg–Si 3.03 Å, Si–Si 3.11 Å, Ca–Ca 3.71 Å and Ca–Mg 3.81 Å.", "Formation energy: −3.248 eV per atom, from fcc Ca (space group Fm-3m), hcp Mg (space group P6_3/mmc), Si (space group Fd-3m) and O₂ molecules.", "Magnetism: no moments survive from a start with parallel spins.", "Band gap (SCAN): 5.19 eV, indirect, from Z to Γ. The least direct gap is 5.67 eV, at Γ."]}, "run_times": {"this_calculation": ["The learned potential PET-MAD, first guess at the structure, which DFT may not use (24 atoms): 12 s on 4 vCPUs (Intel Xeon).", "VASP, SCAN single point, 2 runs (24 atoms): 4.7 min (16 k-points, spin-polarised, light settings) and 6.0 min (72 k-points) on 4 vCPUs (Intel Xeon).", "The learned potential PET-OMat, finite-difference Hessian to precondition DFT's relaxation (24 atoms): 19 s on 4 vCPUs (Intel Xeon).", "VASP, SCAN relaxation (24 atoms, 16 k-points, 3 steps): 3.1 min on 16 vCPUs (AMD EPYC).", "VASP, SCAN single point with band energies (24 atoms, 45 k-points, bands at 56 k-points): 8.3 min on 16 vCPUs (AMD EPYC).", "Together these used 3.8 vCPU-hours."]}}